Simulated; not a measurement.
{"property": "migration barrier of a dopant or an impurity", "host": "Ta", "host_structure": "bcc", "guest": "Co", "defect": "Co on a site of Ta, paired with a vacancy of Ta", "definition": "The highest point of the lowest path that was found on which the guest can travel without end in at least one direction, counted from the defect's lowest form (a form is a relaxed local minimum). As for diffusion in equilibrium, the path needn't pass through that form, though a guest that starts there has to get out of it first. Only paths on which the vacancy stays within 4.7 Å of the guest's site count, so the path has any way that the vacancy needs round the guest as well as their exchange. It leaves out the energy to form the vacancy.", "method": "Plane-wave PAW DFT in our DFT code, on the host's r²SCAN lattice, with the supercell fixed and all atoms free. Forms were relaxed from many starts and joined by climbing-image elastic bands, in r²SCAN at 420 eV, in 128 sites with 2×2×2 k-points. In all it took 12 relaxations and 13 bands in r²SCAN. r²SCAN's barrier is from single points on the deciding structures, at 520 eV with 4×4×4 k-points. The moments were free, from one start in which none was reversed. There is no zero-point, thermal, spin–orbit or added dispersion term.", "known_errors": "r²SCAN missed 10 measured activation energies of solutes in Cu and Al by 0.23 eV on average (at worst 0.56 too low). No other host was checked. The search can miss a lower form or path. A second one, with other random starts and twice the effort, moved 3 of 97 barriers by over 0.1 eV. VASP, on the same structures, came within 0.02 eV of 18 r²SCAN barriers of closed-shell defects in hosts with a gap, on average, and 0.11 at worst.", "migration_barrier_eV": {"r2SCAN": 1.65}, "r2SCAN_barrier_is_for_travel": "in all three dimensions", "highest_hop_in_which_the_guest_moves": {"top_over_the_lowest_form_eV": {"r2SCAN": 1.65}, "top_over_its_own_lower_end_in_r2SCAN_as_relaxed_eV": 1.06}, "diffusion_by_thermal_vacancies": {"about": "The activation energy is the formation energy, less the binding (positive if they attract), plus the migration barrier, all in r²SCAN.", "r2SCAN_vacancy_formation_eV": 3.05, "r2SCAN_binding_of_the_lowest_pair_eV": 0.36, "r2SCAN_activation_energy_eV": 4.33}, "directions": {"about": "These are r²SCAN's as relaxed, and those by extent count from form A. Directions and planes are in the conventional cell, and stand for their equivalents, which together may span more dimensions than one path does. All but the lowest had a lighter search, and so are upper bounds.", "r2SCAN_barriers_by_extent_of_travel_eV": {"in all three dimensions": 1.63}}, "path": {"about": "Structures and energies here are r²SCAN's as relaxed, before the final single points, and energies count from form A. A letter stands for all of a form's copies by symmetry, and a hop may be taken either way. Up to five of the lowest forms are listed, with those on the path. Other atoms than those named may lie well off their sites.", "forms": {"A": {"r2SCAN_energy_eV": 0.0, "is": "Co on a site of Ta, with a site of Ta empty 3.3 Å from its own. Nearest to the guest are 8 Ta at 2.76 to 2.77 Å and 5 Ta at 3.29 to 3.31 Å."}, "B": {"r2SCAN_energy_eV": 0.47, "is": "Co on a site of Ta, with a site of Ta empty 4.7 Å from its own. Nearest to the guest are 8 Ta at 2.77 to 2.84 Å and 6 Ta at 3.31 to 3.34 Å."}, "C": {"r2SCAN_energy_eV": 0.57, "is": "Co on a site of Ta, with a site of Ta empty 2.9 Å from its own. Nearest to the guest are 7 Ta at 2.68 to 2.82 Å and 6 Ta at 3.28 to 3.30 Å."}}, "hops": [{"hop": 1, "between": ["C", "A"], "largest_moves": "Ta by 2.5 Å", "r2SCAN_energies_along_it_eV": [0.57, 0.71, 0.94, 1.08, 0.8, 0.26, 0.0]}, {"hop": 2, "between": ["C", "C"], "largest_moves": "Co by 3.1 Å", "r2SCAN_energies_along_it_eV": [0.57, 1.15, 1.63, 1.6, 1.63, 1.43, 0.86, 0.57], "is_the_highest": true, "its_moments_or_occupations_change_on_the_way": true}], "a_sequence_of_hops_that_repeats": [1, 2, 1], "at_the_highest_saddle": "Nearest to the guest are 6 Ta at 2.69 to 2.78 Å and 3 Ta at 3.18 to 3.20 Å."}, "r2SCAN_as_relaxed_by_sites_in_the_supercell_eV": {"128": 1.63}, "structures": {"about": "The cells are the host's r²SCAN ones. The atoms are those within 4.5 Å of the guest, in Å from it, as r²SCAN relaxed them. The saddle needn't lie beside the lowest form.", "space_group": "Im-3m (229)", "conventional_cell_ang": [[3.305, 0.0, 0.0], [0.0, 3.305, 0.0], [0.0, 0.0, 3.305]], "supercell_ang": [[0.0, 13.219, 0.0], [13.219, 0.0, 0.0], [0.0, 0.0, -13.219]], "lowest_form": ["Co 0.00 0.00 0.00", "Ta -1.56 1.61 1.61", "Ta -1.56 1.61 -1.61", "Ta -1.56 -1.61 1.61", "Ta -1.56 -1.61 -1.61", "Ta 1.72 1.53 1.53", "Ta 1.72 1.53 -1.53", "Ta 1.72 -1.53 1.53", "Ta 1.72 -1.53 -1.53", "Ta -3.29 0.00 0.00", "Ta 0.05 3.30 0.00", "Ta 0.05 0.00 3.30", "Ta 0.06 0.00 -3.30", "Ta 0.06 -3.31 0.00"], "highest_saddle": ["Co 0.00 0.00 0.00", "Ta 2.27 -1.01 1.02", "Ta -1.02 -1.01 -2.28", "Ta -1.02 2.28 1.01", "Ta 0.50 -2.68 -0.50", "Ta 0.50 0.51 2.68", "Ta -2.69 0.51 -0.50", "Ta 2.14 -0.97 -2.14", "Ta 2.14 2.16 0.98", "Ta -0.99 2.16 -2.15", "Ta 0.48 -2.61 2.62", "Ta -2.62 -2.61 -0.48", "Ta -2.62 0.49 2.62", "Ta 2.16 2.18 -2.17", "Ta 3.96 0.59 -0.58", "Ta 0.58 0.59 -3.96", "Ta 0.58 3.98 -0.58"]}, "warnings_in_any_run_including_those_set_aside": {"cutoff_below_recommended": "The cutoff of 420 eV is below the recommended 500 eV.", "neb_electronic_states": "The barrier may be based on energies from two different electronic states."}, "run_times": ["a stretch of the search, which is many r²SCAN relaxations and elastic bands, in our DFT code, 4 runs (127 atoms): 7,240 to 7,692 s each on 32 vCPUs (AMD EPYC, Intel Xeon).", "r²SCAN single point, at the higher cutoff and on the finer mesh, in our DFT code, 4 runs (127 atoms): 615 to 831 s each on 32 vCPUs (AMD EPYC, Intel Xeon).", "r²SCAN relaxation and single point of a cell without the pair, in our DFT code, 2 runs (127 to 128 atoms): 562 to 767 s each on 16 vCPUs (AMD EPYC).", "r²SCAN relaxation and single point of a cell without the pair, in our DFT code, 2 runs (128 atoms): 746 to 835 s each on 32 vCPUs (AMD EPYC, Intel Xeon)."]}